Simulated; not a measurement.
{"material": "amorphous SiO₂/largely crystalline HfO₂ with an oxide layer of 50% Ca and 50% Sr", "family": "dipole layers between amorphous silica and largely crystalline hafnia", "design": {"dopant": "Sr", "codopant": "Ca", "share": 50}, "added_cations_1e14_per_cm2": {"Ca": 3.63, "Sr": 3.63}, "method": "Learned potentials made this structure. NEP89 quenched the two films, and PET-MAD relaxed them, and then, with every mass set to 25 u, melted the middle of the stack at 5000 K, held it at 3200 K for 4.5 ps, cooled it to 1400 K in 9 ps and then to 100 K, and relaxed it. r²SCAN at 500 eV (PAW, Γ point, dipole correction) then relaxed it for up to 12 steps, towards 0.12 eV/Å. Atoms tagged 0 stayed where the potentials put them, and those tagged 2 moved as one body. The undoped stacks' and crystalline oxides' values were calculated beforehand in the DFT code, with the same PAW files. A threshold shift is the vacuum step of a blank, which is the same stack with a layer of HfO₂, less this stack's.", "check_against_measurements": "This method missed its check: for six elements, differences between mean shifts were 0.32 V off, where 0.25 was allowed and predicting no change gives 0.44. That supports a large change's direction, and not its size. The other quantities are unchecked. No measured shift was compared for Ca. Measured with Sr alone, in other stacks: the most negative of five caps of unknown dose (Kirsch et al., Applied Physics Letters, 2008), whose shifts were 0.25 to 0.6 V in size (Sivasubramani et al., VLSI Symposium 2007).", "limits": "There is no silicon channel, gate metal or fixed charge, and the layer was put at the interface by hand. The potentials have no explicit long-range electrostatics. PET-MAD's energies favour large dipoles more than r²SCAN's do, so it probably exaggerates differences between layers. The slab's free faces can set its gap. The melt's height is fixed by an assumed volume for each oxide, which the added thickness mostly repeats.", "note": "This is one small glass. Its step scatters from glass to glass by 0.6 to 1.2 V, depending on the layer, so only the mean of many is a prediction. A state's shares are as the DFT code divides it among the atoms, and another division would give other shares.", "zero_of_the_shifts": "The blank only adds HfO₂ to HfO₂, which should shift nothing, yet its vacuum step lies 0.26 ± 0.05 V from that of the stack with no layer, for an unknown cause. So the zero of these shifts is unsure by about that much, and those from the blank were mostly more negative than the measured ones.", "threshold_shift_of_all_cells_V": {"mean": -1.178, "standard_error": 0.075, "cells": 127, "mean_from_the_stack_with_no_layer": -0.917}, "r2SCAN": {"vacuum_step_hafnia_less_silica_eV": -0.303, "slab_gap_eV": 3.818, "highest_filled_state_shares": {"O": 0.95, "Si": 0.0, "Hf": 0.04, "Ca": 0.0, "Sr": 0.0}, "lowest_empty_state_shares": {"O": 0.62, "Si": 0.09, "Hf": 0.04, "Ca": 0.12, "Sr": 0.14}, "threshold_shift_V": -1.555, "largest_force_left_eV_per_angstrom": 0.196, "dopants": {"Ca": {"effective_coordination_number": 4.76, "oxygen_bond_angstrom": 2.331, "share_of_its_oxygens_on_Si": 0.47, "share_of_its_oxygens_on_Hf": 0.59}, "Sr": {"effective_coordination_number": 4.8, "oxygen_bond_angstrom": 2.491, "share_of_its_oxygens_on_Si": 0.47, "share_of_its_oxygens_on_Hf": 0.73}}, "Si_O_Si_bridges": 43, "oxygens_on_one_Si": 10, "O_O_bonds": 0}, "structure_from_the_learned_potentials": {"cell_angstrom": [10.5, 10.5, 29.0], "elements": "O O Si O Si O O O O O Si Si O O O O O O O Si O O Si O O O O O Si O O O O Si O Si O Si O O Si O O O Si O O O Si O Si Si Si Si Si O O O O O O O O O Si Si Si Si O Si O Si Hf O O O Hf Hf O O O O O O Hf Hf O O O O O O O O O O O O O O O Hf Hf O O Hf Hf O O Hf Hf O O O Hf O O Hf Hf Hf O Hf O O O O O Hf O O Hf Hf O Hf O O O O Hf Hf O O Hf Hf Ca Sr O O O Sr O O Sr Ca Ca O Ca O O Sr", "tags": "0001001101111000001110110011010100000101011001001011111111001111100000001122122121212221211112212222221121111222212211221121211222112111121211121111111111111111", "positions_angstrom": [[3.497, 2.172, 6.319], [4.709, 10.22, 8.646], [0.591, 2.062, 8.68], [7.422, 2.562, 9.377], [2.102, 1.363, 6.329], [1.678, 7.81, 5.221], [0.867, 2.19, 10.238], [2.069, 1.866, 12.418], [9.574, 1.588, 8.337], [8.625, 0.548, 10.606], [6.053, 3.372, 9.193], [0.263, 5.716, 11.769], [5.429, 3.71, 10.635], [1.025, 2.388, 5.663], [9.637, 4.157, 6.412], [4.038, 8.484, 5.873], [7.383, 0.137, 8.288], [5.687, 0.768, 6.479], [4.755, 8.582, 10.608], [5.143, 5.077, 11.497], [0.099, 5.988, 10.16], [10.448, 8.305, 8.954], [4.42, 10.188, 10.277], [1.055, 4.277, 11.947], [1.365, 6.654, 7.601], [8.922, 6.267, 8.032], [8.377, 7.292, 10.432], [2.348, 7.79, 9.867], [2.509, 8.99, 5.979], [9.181, 5.47, 12.224], [2.26, 10.498, 5.453], [2.857, 10.459, 10.725], [4.19, 7.248, 8.249], [8.236, 1.189, 9.156], [9.948, 6.637, 5.686], [6.011, 10.142, 7.62], [7.526, 5.428, 5.992], [3.916, 7.4, 9.836], [5.747, 3.474, 6.393], [8.531, 0.032, 13.178], [4.978, 2.168, 6.933], [6.567, 5.808, 11.703], [1.009, 6.734, 12.702], [4.911, 2.234, 8.576], [9.001, 5.64, 6.54], [7.874, 7.64, 12.972], [5.216, 6.1, 6.353], [1.629, 1.094, 7.877], [0.804, 2.716, 11.756], [0.963, 3.523, 8.04], [7.327, 7.661, 14.558], [9.57, 6.961, 9.345], [9.447, 0.624, 12.037], [1.989, 0.176, 12.093], [8.004, 6.494, 11.815], [4.187, 6.034, 10.615], [4.449, 4.518, 12.794], [2.493, 10.129, 13.489], [6.573, 4.87, 8.446], [2.074, 9.091, 7.531], [0.4, 10.314, 11.863], [5.332, 0.551, 11.28], [8.64, 8.168, 15.421], [9.898, 2.182, 12.343], [8.615, 8.067, 17.093], [6.244, 4.941, 6.839], [4.938, 7.596, 6.881], [1.471, 7.997, 8.527], [6.199, 8.6, 7.153], [1.042, 6.544, 6.002], [1.518, 5.007, 5.718], [0.704, 3.779, 6.438], [9.913, 9.726, 19.481], [5.899, 0.864, 17.122], [6.356, 6.532, 21.964], [9.856, 4.009, 21.774], [5.732, 5.465, 16.428], [8.105, 5.417, 22.256], [8.101, 9.296, 23.71], [7.91, 5.569, 20.152], [6.356, 4.008, 21.772], [9.791, 4.378, 18.594], [2.855, 6.532, 21.966], [2.746, 1.462, 17.051], [4.605, 5.418, 22.256], [1.104, 0.169, 22.242], [8.108, 6.857, 23.776], [4.088, 0.301, 19.966], [9.854, 1.289, 21.956], [7.074, 8.297, 17.577], [3.05, 6.787, 19.195], [4.083, 2.884, 18.79], [4.686, 5.063, 20.206], [4.603, 9.297, 23.714], [4.605, 6.856, 23.779], [2.901, 9.024, 17.693], [6.352, 9.26, 21.761], [4.603, 4.043, 23.725], [9.855, 6.535, 21.954], [4.603, 1.601, 23.771], [9.856, 9.263, 21.759], [6.356, 8.007, 23.347], [6.67, 7.5, 19.57], [5.038, 8.518, 19.457], [2.855, 9.258, 21.76], [9.888, 6.382, 19.47], [2.613, 1.396, 19.081], [1.338, 10.465, 20.044], [6.282, 3.684, 17.424], [1.104, 5.417, 22.255], [9.856, 8.005, 23.341], [1.106, 4.043, 23.727], [1.104, 1.601, 23.773], [8.606, 8.004, 19.745], [2.855, 8.006, 23.347], [2.854, 1.284, 21.955], [8.217, 0.05, 20.197], [4.679, 2.401, 16.724], [9.855, 2.751, 23.354], [6.355, 2.75, 23.352], [0.437, 0.363, 15.285], [2.047, 1.423, 15.095], [8.104, 4.043, 23.729], [1.477, 2.889, 19.684], [2.853, 4.008, 21.771], [4.457, 4.191, 15.694], [9.481, 9.354, 17.512], [4.603, 0.168, 22.24], [1.1, 6.856, 23.776], [6.354, 1.284, 21.958], [9.764, 2.807, 19.703], [2.777, 4.652, 19.479], [8.104, 1.601, 23.775], [2.988, 8.719, 19.672], [7.714, 2.726, 19.696], [2.24, 5.014, 17.579], [6.204, 6.005, 18.33], [1.104, 9.296, 23.713], [2.595, 7.025, 17.192], [8.105, 0.171, 22.241], [4.142, 1.663, 14.823], [9.983, 1.248, 18.524], [6.428, 4.245, 19.449], [2.855, 2.75, 23.35], [6.312, 0.796, 19.387], [8.905, 0.795, 16.306], [4.334, 6.931, 16.275], [7.001, 6.159, 15.045], [1.043, 5.445, 20.234], [2.647, 5.204, 14.216], [1.362, 3.228, 14.953], [0.682, 7.993, 19.349], [0.47, 8.634, 14.236], [4.507, 2.242, 12.705], [6.635, 9.615, 12.467], [9.306, 6.666, 17.488], [5.114, 9.23, 16.674], [6.19, 8.78, 14.563], [1.337, 6.847, 15.686], [0.104, 4.793, 16.398]]}, "structure_after_r2SCAN": {"cell_angstrom": [10.5, 10.5, 29.0], "elements": "O O Si O Si O O O O O Si Si O O O O O O O Si O O Si O O O O O Si O O O O Si O Si O Si O O Si O O O Si O O O Si O Si Si Si Si Si O O O O O O O O O Si Si Si Si O Si O Si Hf O O O Hf Hf O O O O O O Hf Hf O O O O O O O O O O O O O O O Hf Hf O O Hf Hf O O Hf Hf O O O Hf O O Hf Hf Hf O Hf O O O O O Hf O O Hf Hf O Hf O O O O Hf Hf O O Hf Hf Ca Sr O O O Sr O O Sr Ca Ca O Ca O O Sr", "tags": "0001001101111000001110110011010100000101011001001011111111001111100000001122122121212221211112212222221121111222212211221121211222112111121211121111111111111111", "positions_angstrom": [[3.497, 2.172, 6.319], [4.709, 10.22, 8.646], [0.591, 2.062, 8.68], [7.421, 2.568, 9.37], [2.102, 1.363, 6.329], [1.678, 7.81, 5.221], [0.838, 2.195, 10.236], [2.045, 1.784, 12.363], [9.574, 1.588, 8.337], [8.605, 0.559, 10.602], [6.048, 3.366, 9.185], [0.312, 5.738, 11.742], [5.348, 3.68, 10.59], [1.025, 2.388, 5.663], [9.637, 4.157, 6.412], [4.038, 8.484, 5.873], [7.383, 0.137, 8.288], [5.687, 0.768, 6.479], [4.731, 8.597, 10.607], [5.188, 5.068, 11.45], [0.085, 5.956, 10.129], [10.448, 8.305, 8.954], [4.387, 10.192, 10.26], [1.002, 4.25, 11.938], [1.365, 6.654, 7.601], [8.922, 6.267, 8.032], [8.383, 7.322, 10.382], [2.343, 7.764, 9.859], [2.509, 8.99, 5.979], [9.241, 5.646, 12.285], [2.26, 10.498, 5.453], [2.798, 10.427, 10.614], [4.19, 7.248, 8.249], [8.236, 1.189, 9.156], [9.948, 6.637, 5.686], [6.011, 10.142, 7.62], [7.526, 5.428, 5.992], [3.917, 7.405, 9.838], [5.747, 3.474, 6.393], [8.458, 0.029, 13.174], [4.978, 2.168, 6.933], [6.693, 5.625, 11.511], [1.179, 6.746, 12.573], [4.911, 2.234, 8.576], [9.001, 5.64, 6.54], [7.591, 7.642, 12.831], [5.216, 6.1, 6.353], [1.629, 1.094, 7.877], [0.778, 2.686, 11.772], [0.963, 3.523, 8.04], [7.216, 7.527, 14.453], [9.578, 6.961, 9.336], [9.405, 0.597, 12.04], [1.949, 0.109, 11.997], [7.991, 6.514, 11.741], [4.234, 6.046, 10.597], [4.526, 4.578, 12.782], [2.5, 10.002, 13.348], [6.573, 4.87, 8.446], [2.074, 9.091, 7.531], [0.344, 10.28, 11.815], [5.262, 0.583, 11.256], [8.649, 7.892, 15.174], [9.872, 2.15, 12.356], [8.729, 7.772, 16.839], [6.244, 4.941, 6.839], [4.938, 7.596, 6.881], [1.471, 7.997, 8.527], [6.199, 8.6, 7.153], [1.042, 6.544, 6.002], [1.518, 5.007, 5.718], [0.704, 3.779, 6.438], [10.073, 9.408, 19.205], [6.01, 0.671, 16.948], [6.498, 6.223, 21.754], [9.998, 3.7, 21.564], [5.61, 5.355, 16.345], [8.247, 5.108, 22.046], [8.243, 8.987, 23.5], [8.067, 5.304, 19.941], [6.497, 3.699, 21.562], [9.884, 4.027, 18.354], [2.997, 6.222, 21.756], [2.812, 1.206, 16.806], [4.746, 5.109, 22.046], [1.246, -0.14, 22.032], [8.25, 6.548, 23.566], [4.224, 0.088, 19.779], [9.996, 0.98, 21.746], [7.228, 8.072, 17.39], [3.287, 6.578, 19.081], [4.041, 2.632, 18.524], [4.809, 4.699, 19.995], [4.744, 8.988, 23.504], [4.747, 6.547, 23.569], [2.977, 8.932, 17.633], [6.494, 8.951, 21.551], [4.745, 3.734, 23.515], [9.997, 6.226, 21.744], [4.745, 1.292, 23.561], [9.997, 8.954, 21.549], [6.498, 7.698, 23.137], [6.901, 7.307, 19.375], [5.334, 8.443, 19.13], [2.997, 8.949, 21.55], [10.021, 5.997, 19.173], [2.667, 1.079, 18.833], [1.462, 10.096, 19.849], [6.289, 3.515, 17.267], [1.246, 5.108, 22.045], [9.997, 7.696, 23.131], [1.248, 3.734, 23.517], [1.246, 1.292, 23.563], [8.846, 7.69, 19.508], [2.997, 7.697, 23.137], [2.996, 0.975, 21.745], [8.367, -0.289, 19.952], [4.752, 2.185, 16.539], [9.997, 2.442, 23.144], [6.496, 2.441, 23.142], [0.431, 0.33, 15.066], [2.111, 1.285, 14.889], [8.245, 3.734, 23.519], [1.558, 2.565, 19.494], [2.995, 3.698, 21.561], [4.448, 3.992, 15.583], [9.636, 9.052, 17.209], [4.745, -0.141, 22.03], [1.242, 6.547, 23.566], [6.496, 0.975, 21.748], [9.886, 2.482, 19.517], [2.889, 4.373, 19.267], [8.246, 1.292, 23.565], [3.366, 8.514, 19.522], [7.832, 2.442, 19.468], [2.141, 4.894, 17.464], [6.296, 5.827, 18.214], [1.245, 8.987, 23.503], [2.316, 6.941, 17.228], [8.246, -0.138, 22.031], [4.25, 1.47, 14.612], [10.125, 0.912, 18.337], [6.582, 4.018, 19.253], [2.996, 2.441, 23.14], [6.458, 0.535, 19.208], [8.868, 0.553, 16.155], [4.157, 6.728, 16.252], [6.801, 6.039, 14.883], [1.164, 5.159, 20.031], [2.758, 5.266, 14.247], [1.528, 3.124, 14.729], [0.802, 7.549, 18.706], [0.496, 8.531, 14.157], [4.473, 2.322, 12.618], [6.445, 9.725, 12.652], [9.286, 6.314, 17.223], [5.15, 8.992, 16.676], [6.14, 8.691, 14.613], [1.241, 6.729, 15.578], [0.11, 4.51, 16.126]]}, "run_times": ["melt and quench of 2 cells with the learned potential PET-MAD, 64 runs (160 atoms): 1,929 to 5,325 s each on 4 vCPUs (AMD EPYC, Intel Xeon).", "r²SCAN relaxation, 127 runs (160 atoms): 106 to 887 s each on 16 vCPUs (AMD EPYC, Intel Xeon).", "HSE06 single point, 4 runs (160 atoms): 398 to 723 s each on 16 vCPUs (AMD EPYC, Intel Xeon)."]}